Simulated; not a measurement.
{"formula": "La2Rh5Ge4", "space_group": "Fmmm", "property": "relaxed structure and formation energy", "method": {"name": "r²SCAN", "program": "dft", "known_error": "On alloys and other crystals with few anions or none in our tests, it missed measured formation enthalpies by 0.05 eV per atom and volumes by 1.5% on average. Its competing phases and elements may have used any of our builds. Put on one zero, their energies agreed within 0.13 meV per atom in nine of ten, but about one magnetic run in fifty ended in another state."}, "notes": ["A learned potential took the relaxation's first steps, and DFT finished it. No distortion of lower symmetry was looked for, except any that an order of spins or orbitals brings, so the crystal may be unstable against one.", "The hull is built from a list of measured and predicted phases of these elements, in the same method. Most of those were relaxed by a learned potential and then loosely by DFT, which in a few left the potential's cell as it was.", "In our tests the cohesive energies of 22 transition metals missed by 0.4 eV per atom on average, and a compound carries its elements' errors in proportion.", "The states at the Fermi level are averaged over about 0.1 eV.", "A label such as Rh1 counts that element's sites, in the structure's order.", "The formation energy is relative to double hcp La, fcc Rh and diamond Ge.", "Our list of phases has no other structure of this formula, so none was compared."], "structure": {"cell": {"a": 5.722, "b": 9.895, "c": 14.484}, "sites": [["La", "8i", 0, 0, 0.3692], ["Rh", "4a", 0, 0, 0], ["Rh", "8e", 0.25, 0.25, 0], ["Rh", "8f", 0.25, 0.25, 0.25], ["Ge", "16m", 0, 0.1594, 0.129]], "relaxed_in": "r²SCAN", "before_relaxation": {"source": "a calculated one from the Alexandria database", "space_group": "Fmmm", "cell": {"a": 5.753, "b": 9.888, "c": 14.658}, "sites": [["La", "8i", 0, 0, 0.37], ["Rh", "4a", 0, 0, 0], ["Rh", "8e", 0.25, 0.25, 0], ["Rh", "8f", 0.25, 0.25, 0.25], ["Ge", "16m", 0, 0.1576, 0.1297]]}}, "values": {"formation_energy_eV_per_atom": -0.862, "energy_above_hull_meV_per_atom": 75, "cohesive_energy_eV_per_atom": 5.46, "band_gap_eV": 0.0, "states_at_fermi_level_per_eV_per_atom": 0.48, "unenhanced_sommerfeld_coefficient_mJ_per_K2_per_mol_of_atoms": 1.13, "density_g_per_cm3": 8.77, "volume_Å3_per_atom": 18.64, "magnetic_order": "none", "dimensions_of_bonding": 3, "is_polar": false, "nearest_neighbours_Å": {"Rh–Ge": 2.43, "La–Ge": 3.27}, "neighbours": {"La": "8 Ge (4 at 3.27, 2 at 3.37 and 2 at 3.82 Å), 10 Rh (4 at 3.34 and 6 at 3.43 Å) and 1 La at 3.79 Å", "Rh1": "4 Ge at 2.45 Å, 4 Rh at 2.86 Å and 4 La at 3.43 Å", "Rh2": "4 Ge at 2.52 Å, 4 Rh at 2.86 Å and 4 La at 3.43 Å", "Rh3": "4 Ge at 2.43 Å, 2 Rh at 2.86 Å and 4 La at 3.34 Å", "Ge": "5 Rh (2 at 2.43, 1 at 2.45 and 2 at 2.52 Å), 4 Ge (1 at 3.16, 2 at 3.38 and 1 at 3.74 Å) and 4 La (2 at 3.27, 1 at 3.37 and 1 at 3.82 Å)"}, "lowest_mixture_of_other_formulas": [{"formula": "LaRh3Ge2", "space_group": "Imma", "share_of_atoms": 0.545, "formation_energy_eV_per_atom": -0.911, "structure_is_by_analogy": true}, {"formula": "LaRh2Ge2", "space_group": "I4/mmm", "share_of_atoms": 0.455, "formation_energy_eV_per_atom": -0.967, "structure_is_from": "the Materials Project"}], "energy_above_that_mixture_meV_per_atom": 75}, "notes_on_the_results": {"notes": ["No lower state came from starting with parallel spins."]}, "run_times": {"relaxation_and_ground_state": ["The learned potential PET-MAD, first guess at the structure, which DFT may not use (11 atoms): 12 s on 4 vCPUs (AMD EPYC).", "r²SCAN single point, 5 runs (11 atoms): from 19 s (192 k-points, light settings) to 65 s (448 k-points) on 4 vCPUs (Intel Xeon), summing to 3.0 min.", "r²SCAN relaxation (11 atoms, 192 k-points, 5 steps): 18 s on 16 vCPUs (Intel Xeon).", "r²SCAN single point with band energies (11 atoms, 245 k-points, bands at 198 k-points): 20 s on 16 vCPUs (Intel Xeon).", "Together these used 23 vCPU-minutes."]}}